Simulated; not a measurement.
{"formula": "NiInO3", "space_group": "R3c", "property": "magnetic moments under pressure", "method": {"name": "r²SCAN+U (U = 2.4 eV on Ni), from cells of slightly less and more volume with the shape and atoms relaxed, at 0 K", "program": "dft", "known_error": "In our tests of r²SCAN on three strongly magnetic metals, the net moment's fall with pressure was within 12% of the measured one in two of them, but three times too small in YFe₂, and in 29 crystals whose d ln m/d ln V was 1 or more, another meta-GGA found no magnetic order in half, and typically differed by a factor of two in the rest."}, "notes": ["The remaining notes are on the crystal's structure and ground state.", "r²SCAN+U can choose the wrong magnetic order, or give one to a crystal that really has none."], "caution": "The crystal's structure or ground state is in some doubt; see the notes after the results.", "structure": {"cell": {"a": 5.219, "c": 13.526}, "sites": [["Ni", "6a", 0, 0, 0], ["In", "6a", 0, 0, 0.2146], ["O", "18b", 0.0163, 0.3946, 0.2601]], "relaxed_in": "r²SCAN+U (U = 2.4 eV on Ni)", "starting_structure": "a calculated one from the Alexandria database"}, "values": {"log_moment_slope_with_log_volume": 1.49, "hydrostatic_bulk_modulus_GPa": 158}, "ground_state": {"method": "r²SCAN+U", "program": "dft", "energy_above_hull_meV_per_atom": 83, "magnetic_order": "ferromagnetic"}, "notes_on_the_results": {"notes": ["With 2% less and more volume (steps of 0.02 in ln V), and the shape and atoms relaxed, in the same magnetic order, the pressure changes by +3.29 and −3.03 GPa, which is a bulk modulus of 158 GPa. Each 1% of volume changes a by 0.22% and c by 0.56%.", "The integral of the spin density's size, which is 0.32 μB per atom, changes by −2.91% when squeezed and by +3.05% when stretched, so d ln m/d ln V is 1.49. The net moment doesn't change.", "The remaining notes are on the crystal's structure and ground state.", "The Ni ions lie on a symmetry axis and, by a rough count from the net moment, may have their d level partly filled, and no run started from a Jahn–Teller distortion that alternates from ion to ion. So r²SCAN+U could have missed a gap that needs such a distortion, or an order of the orbitals or charges.", "The crystal comes out as a metal with its U, which suits insulators: a U favours moments, and an order of charges or orbitals that would open a gap can be missed."]}, "run_times": {"this_property": ["r²SCAN+U relaxation in a fixed cell, 5 runs (10 atoms, 1,024 k-points, spin-polarised): from 22 s (1 step) to 39 s (4 steps) on 16 vCPUs (AMD EPYC), summing to 2.6 min."]}}